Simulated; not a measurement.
{"formula": "Ba3P2Se8", "space_group": "P2_1/c", "property": "point defect", "of": {"defect": "interstitial Ba"}, "method": {"name": "HSE06 supercell at one k-point, with the atoms held where r²SCAN+rVV10 left them after a search in PBEsol, and corrected for its size", "program": "VASP 6.6.1, with our DFT code for the band gap and the permittivities, and pydefect 0.10.1 for the correction"}, "notes": ["Charges from +2 to 0 were calculated, in a supercell of 104 atoms whose images lie 13.8 Å apart. There, at one mean-value k-point, away from Γ, VASP relaxed seven defect structures with PBEsol, and then, with r²SCAN+rVV10, the best at each charge that the defect held. A relaxation stops, often at its first step in the second functional, once it is predicted to gain under 4 meV more in the first or 8 meV in the second, and that gain is counted. One that runs out of steps may have up to 50 meV left. The size correction (after Kumagai and Oba) uses a static permittivity of 11.2 to 13.6 by axis.", "Only its likeliest places were calculated, so a lower one may have been missed. Only the nearest neighbours are listed, so longer bonds may be left out.", "The remaining notes are on the crystal's structure and ground state.", "The gap in r²SCAN+rVV10 is typically 20 to 30% too narrow, by our tests."], "caution": "Some of these results are doubtful; see the notes after them.", "structure": {"cell": {"a": 18.019, "b": 6.888, "c": 12.241, "beta": 89.69}, "sites": [["Ba", "4e", 0.0783, 0.0083, 0.1478], ["Ba", "4e", 0.2545, 0.0682, 0.4719], ["Ba", "4e", 0.4231, 0.516, 0.3271], ["P", "4e", 0.1389, 0.5459, 0.3326], ["P", "4e", 0.3619, 0.0206, 0.1673], ["Se", "4e", 0.0695, 0.716, 0.8975], ["Se", "4e", 0.0908, 0.2309, 0.8927], ["Se", "4e", 0.1248, 0.5472, 0.1537], ["Se", "4e", 0.2486, 0.5856, 0.409], ["Se", "4e", 0.2513, 0.1429, 0.2005], ["Se", "4e", 0.3781, 0.7345, 0.0913], ["Se", "4e", 0.4199, 0.0098, 0.326], ["Se", "4e", 0.421, 0.2345, 0.0646]], "relaxed_in": "r²SCAN+rVV10", "starting_structure": "a calculated one from the Materials Project"}, "values": {"host_band_gap_eV": 2.04, "stable_charges": null, "transition_levels": [{"charges": "+2/0", "above_valence_band_eV": null, "below_conduction_band_eV": null}]}, "ground_state": {"method": "r²SCAN+rVV10", "program": "our DFT code", "energy_above_hull_meV_per_atom": 7, "magnetic_order": "none"}, "notes_on_the_results": {"notes": ["VASP then ran HSE06 on four of the defect's structures and on the perfect cell, with the atoms held. Those are the states that were stable in r²SCAN or might become so, and the hybrid hasn't tested any other charge. The valence-band top is the perfect cell's highest level, moved by r²SCAN's step from its k-point to the true top, and the gap of 2.0 eV is HSE06's by our DFT code.", "As the Fermi level rises through the gap, the defect's charge seems to go from +2 to 0. (+2/0) isn't settled: at a charge of +1, the study in r²SCAN, with self-interaction taken out, traps its electron, and the hybrid binds it less than that study does, and by under 0.6 eV if at all, on a structure from that study. Whatever that state's energy, the charges +2 and 0 cross 1.33 eV above the valence-band top and 0.70 eV below the conduction-band bottom. The charge of 0 may not be stable at all, since the state at a charge of +1 may lie lower. No negative state was found to be stable in the gap.", "Counting from the valence-band top, the study from r²SCAN+rVV10's energies, in the same gap, has (+2/0) at 1.22 eV.", "At a charge of +2, it has 6 Se at 3.09 to 3.41 Å, 2 P at 3.34 to 3.44 Å and 1 Ba at 3.57 Å, and 2 Se atoms have moved 0.7 to 0.9 Å off their sites. At a charge of 0, it has 2 P at 2.85 to 3.45 Å, 5 Se at 3.04 to 3.35 Å and 1 Ba at 3.78 Å, and one Se atom has moved 0.8 Å away from it.", "No run was made at a negative charge, since the search stops where PBEsol shows no level of the defect's own for more electrons, so such a state isn't ruled out.", "These further numbers aren't settled. A state at a charge of +1 isn't counted, since a carrier is bound less than in r²SCAN with its self-interaction taken out. If it is counted, then by HSE06's own states, at +2, +1 and 0, the metastable (+2/+1) lies 0.44 eV below the conduction-band bottom.", "The remaining notes are on the crystal's structure and ground state.", "Learned potentials relaxed some other structures of this formula and put them higher, and DFT didn't calculate them, so one may still be lower."], "on_the_method": {"known_error": "This sort of defect wasn't checked systematically, but donors' levels deeper than 0.1 eV were 0.3 eV from measured ones on average, and anion vacancies' 0.5 eV."}}, "run_times": {"this_property": ["Our DFT code, r²SCAN single point, 2 runs (52 atoms): 12 s (8 k-points) and 31 s (30 k-points) on 16 vCPUs (AMD EPYC).", "Our DFT code, r²SCAN single point with band energies, 3 runs (52 atoms): from 19 s (8 k-points, bands at 5 k-points) to 51 s (8 k-points, bands at 32 k-points) on 16 vCPUs (AMD EPYC), summing to 1.7 min.", "Our DFT code, HSE06 single point (52 atoms, 4 k-points): 7.3 min on 32 vCPUs (AMD EPYC).", "Our DFT code, r²SCAN DFPT Γ-point phonons, permittivity and Born charges with their ground state (52 atoms, 12 k-points, further k-points of its own for the field's response): 15 min on 16 vCPUs (AMD EPYC).", "pydefect, finite-size charge corrections, 17 runs: 2 to 7 s each on 4 vCPUs, summing to 51 s.", "Its runs, timed or not, include those on the perfect crystal, and the semilocal search for the defect's structures."]}}